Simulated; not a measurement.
{"material": "Pd(111) on PtCoO₂(01−12) (delafossite structure)", "family": "metal films on metallic oxides", "design": {"metal": "Pd(111)", "substrate": "PtCoO2(01-12)"}, "interface": "Pd(111) on PtCoO₂(01−12) (delafossite structure)", "metal_structure": "fcc", "model": "A clean film on a clean face, at 0 K. It is strained to a common cell with at least six of its atoms to a layer, and never to a smaller one or a multiple of that, even where the two lattices match, so it usually meets the face at many different sites. The work of adhesion is the work to part them, or twice the metal's surface energy if that is less. The contact angle follows from it by the Young–Dupré equation.", "method": "r²SCAN+rVV10 with PAW at 450 eV, in the DFT code. The learned potential PET-MAD searched for the face's reconstruction and the film's placing, and DFT relaxed the lowest that it found, with the ceramic's lower half held and the film's outer layers rigid. There is no dipole correction. Each material's crystal and surface energy, and an insulator's band edges, were calculated once beforehand, and aren't among this design's timed runs.", "check_against_measurements": {"summary": "No measurement of wetting was found for these crystals, so the values are unchecked. On insulating oxides and halides, the same method's changes were 0.73 J/m² off, against 0.84 for predicting none.", "properties": {}}, "known_limit": "There is no Hubbard U, and no spin unless the metal is a magnet, so the oxide's metal ions at the cut face may be poorly described.", "work_of_adhesion_J_per_m2": 2.33, "work_to_part_J_per_m2": 2.33, "work_to_part_before_sides_relax_J_per_m2": 2.5, "work_to_part_by_PET_MAD_J_per_m2": 1.85, "contact_angle_degrees": 77, "metal_surface_energy_J_per_m2": 1.89, "ceramic_surface_energy_mean_of_both_faces_J_per_m2": 1.89, "first_layer_above_highest_ceramic_atom_angstrom": 1.91, "first_layer_to_nearest_ceramic_atom": {"Pd–O": {"least_angstrom": 2.08, "mean_angstrom": 2.64}, "Pd–Co": {"least_angstrom": 2.48, "mean_angstrom": 3.07}, "Pd–Pt": {"least_angstrom": 2.62, "mean_angstrom": 3.13}}, "in_the_top_angstrom_of_a_cell_of_the_bare_face": "1 O, 1 Co and 1 Pt", "area_angstrom2": 103.6, "film_principal_strains": [0.0514, -0.0613], "angle_as_laid_between_film_shortest_in_plane_bond_and_face_shortest_repeat_degrees": 23.6, "k_mesh": [3, 3, 1], "crystals": ["PtCoO₂ is indexed in R-3m, with a = 2.811 Å, c = 17.763 Å, as DFT relaxed it. It started from the Materials Project's entry mp-19210, which PET-MAD relaxed first."], "structure_relaxed_by_PET_MAD": {"cell_angstrom": [[8.434, 6.14, 0.0], [-8.434, 6.14, 0.0], [0.0, 0.0, 27.781]], "elements": ["O", "O", "O", "O", "O", "O", "Co", "Co", "Co", "Co", "Co", "Co", "Pt", "Pt", "Pt", "Pt", "Pt", "Pt", "O", "O", "O", "O", "O", "O", "O", "O", "O", "O", "O", "O", "Co", "Co", "Co", "Co", "Co", "Co", "Pt", "Pt", "Pt", "Pt", "Pt", "Pt", "O", "O", "O", "O", "O", "O", "O", "O", "O", "O", "O", "O", "Co", "Co", "Co", "Co", "Co", "Co", "Pt", "Pt", "Pt", "Pt", "Pt", "Pt", "O", "O", "O", "O", "O", "O", "O", "O", "O", "O", "O", "O", "Co", "Co", "Co", "Co", "Co", "Co", "Pt", "Pt", "Pt", "Pt", "Pt", "Pt", "O", "O", "O", "O", "O", "O", "Pd", "Pd", "Pd", "Pd", "Pd", "Pd", "Pd", "Pd", "Pd", "Pd", "Pd", "Pd", "Pd", "Pd", "Pd", "Pd", "Pd", "Pd", "Pd", "Pd", "Pd", "Pd", "Pd", "Pd", "Pd", "Pd", "Pd", "Pd", "Pd", "Pd", "Pd", "Pd", "Pd", "Pd", "Pd", "Pd", "Pd", "Pd", "Pd", "Pd", "Pd", "Pd", "Pd", "Pd", "Pd", "Pd", "Pd", "Pd", "Pd", "Pd", "Pd", "Pd", "Pd", "Pd", "Pd", "Pd", "Pd", "Pd", "Pd", "Pd", "Pd", "Pd", "Pd", "Pd"], "positions_angstrom": [[2.811, 3.188, 5.5], [-2.812, 9.327, 5.5], [-0.001, 3.188, 5.5], [-0.001, 9.327, 5.5], [2.811, 9.327, 5.5], [-2.812, 3.188, 5.5], [4.216, 4.258, 6.016], [-1.407, 10.397, 6.016], [1.405, 4.258, 6.016], [1.405, 10.397, 6.016], [-4.218, 4.258, 6.016], [-1.407, 4.258, 6.016], [-5.624, 7.451, 6.072], [-2.812, 7.451, 6.072], [-0.001, 1.312, 6.072], [-0.001, 7.451, 6.072], [2.811, 7.451, 6.072], [5.622, 7.451, 6.072], [2.811, 5.479, 6.495], [5.622, 5.479, 6.495], [-0.001, 5.479, 6.495], [-0.001, 11.619, 6.495], [-5.623, 5.479, 6.495], [-2.812, 5.479, 6.495], [4.217, 3.852, 7.828], [-1.406, 9.992, 7.828], [1.406, 3.852, 7.828], [1.406, 9.992, 7.828], [-4.217, 3.852, 7.828], [-1.406, 3.852, 7.828], [2.811, 5.004, 8.325], [5.623, 5.004, 8.325], [0.0, 5.004, 8.325], [-0.0, 11.143, 8.325], [-5.623, 5.004, 8.325], [-2.811, 5.004, 8.325], [-4.217, 8.072, 8.358], [-1.405, 8.072, 8.358], [1.406, 1.933, 8.358], [1.406, 8.072, 8.358], [4.217, 8.072, 8.358], [-1.405, 1.933, 8.358], [-4.217, 6.148, 8.867], [-1.406, 6.148, 8.867], [-7.028, 6.148, 8.867], [1.406, 6.148, 8.867], [4.217, 6.148, 8.867], [7.028, 6.148, 8.867], [2.812, 4.503, 10.16], [5.626, 4.501, 10.154], [-0.002, 4.507, 10.162], [0.001, 10.64, 10.156], [-5.623, 4.503, 10.155], [-2.81, 4.508, 10.159], [4.222, 5.643, 10.688], [7.031, 5.636, 10.691], [1.403, 5.642, 10.701], [-7.033, 5.636, 10.696], [-4.219, 5.642, 10.696], [-1.405, 5.646, 10.706], [2.809, 2.571, 10.675], [-2.81, 8.709, 10.678], [-0.0, 2.57, 10.673], [-0.005, 8.707, 10.675], [2.81, 8.707, 10.663], [-2.805, 2.573, 10.659], [-5.63, 6.777, 11.224], [-2.814, 6.78, 11.232], [-0.001, 0.64, 11.22], [-0.001, 6.787, 11.225], [2.814, 6.781, 11.218], [5.634, 6.784, 11.199], [4.244, 5.149, 12.518], [7.025, 5.127, 12.53], [1.403, 5.132, 12.544], [-7.047, 5.118, 12.533], [-4.226, 5.135, 12.526], [-1.403, 5.156, 12.554], [-5.634, 6.292, 13.058], [-2.838, 6.314, 13.077], [-0.02, 0.136, 13.068], [0.015, 6.303, 13.107], [2.836, 6.277, 13.063], [5.628, 6.318, 13.054], [4.215, 3.224, 12.993], [-1.401, 9.333, 13.029], [1.413, 3.188, 13.004], [1.407, 9.32, 12.987], [-4.217, 3.188, 12.971], [-1.401, 3.22, 12.994], [-4.264, 7.449, 13.519], [-1.425, 7.41, 13.555], [1.39, 1.252, 13.518], [1.452, 7.416, 13.538], [4.232, 7.422, 13.514], [-1.402, 1.303, 13.523], [-0.133, 8.695, 15.544], [2.019, 10.14, 15.438], [-0.576, 11.316, 15.352], [-3.333, 12.353, 15.499], [2.356, 7.394, 15.576], [4.131, 11.636, 15.406], [1.531, 12.858, 15.515], [-1.254, 13.918, 15.59], [4.535, 8.931, 15.587], [6.259, 13.197, 15.564], [3.643, 14.362, 15.552], [0.82, 15.517, 15.558], [6.638, 10.454, 15.43], [-2.731, 9.784, 15.371], [2.95, 17.015, 15.225], [8.728, 11.97, 15.513], [0.843, 7.438, 17.811], [2.962, 8.974, 17.804], [0.377, 10.159, 17.766], [-2.235, 11.294, 17.73], [-4.926, 12.438, 17.74], [5.091, 10.496, 17.764], [2.492, 11.679, 17.725], [-0.12, 12.817, 17.775], [-2.81, 13.95, 17.819], [7.202, 12.012, 17.801], [4.621, 13.184, 17.773], [1.993, 14.371, 17.795], [-0.696, 15.488, 17.784], [6.688, 14.766, 17.79], [4.078, 15.93, 17.698], [1.437, 17.034, 17.767], [1.955, 6.297, 20.034], [4.064, 7.832, 20.034], [1.428, 8.983, 20.034], [-1.208, 10.134, 20.034], [-3.843, 11.285, 20.034], [6.172, 9.367, 20.034], [3.536, 10.518, 20.034], [0.901, 11.669, 20.034], [-1.735, 12.82, 20.034], [8.281, 10.902, 20.034], [5.645, 12.053, 20.034], [3.009, 13.204, 20.034], [0.374, 14.355, 20.034], [7.754, 13.588, 20.034], [5.118, 14.739, 20.034], [2.482, 15.89, 20.034], [-0.153, 8.855, 22.281], [1.955, 10.39, 22.281], [-0.681, 11.541, 22.281], [-3.316, 12.692, 22.281], [2.482, 7.704, 22.281], [4.064, 11.925, 22.281], [1.428, 13.076, 22.281], [-1.208, 14.227, 22.281], [4.591, 9.239, 22.281], [6.172, 13.46, 22.281], [3.536, 14.611, 22.281], [0.901, 15.762, 22.281], [6.699, 10.774, 22.281], [-2.789, 10.006, 22.281], [3.009, 17.297, 22.281], [8.808, 12.309, 22.281]]}, "structure_relaxed_by_DFT": {"cell_angstrom": [[8.434, 6.14, 0.0], [-8.434, 6.14, 0.0], [0.0, 0.0, 27.781]], "elements": ["O", "O", "O", "O", "O", "O", "Co", "Co", "Co", "Co", "Co", "Co", "Pt", "Pt", "Pt", "Pt", "Pt", "Pt", "O", "O", "O", "O", "O", "O", "O", "O", "O", "O", "O", "O", "Co", "Co", "Co", "Co", "Co", "Co", "Pt", "Pt", "Pt", "Pt", "Pt", "Pt", "O", "O", "O", "O", "O", "O", "O", "O", "O", "O", "O", "O", "Co", "Co", "Co", "Co", "Co", "Co", "Pt", "Pt", "Pt", "Pt", "Pt", "Pt", "O", "O", "O", "O", "O", "O", "O", "O", "O", "O", "O", "O", "Co", "Co", "Co", "Co", "Co", "Co", "Pt", "Pt", "Pt", "Pt", "Pt", "Pt", "O", "O", "O", "O", "O", "O", "Pd", "Pd", "Pd", "Pd", "Pd", "Pd", "Pd", "Pd", "Pd", "Pd", "Pd", "Pd", "Pd", "Pd", "Pd", "Pd", "Pd", "Pd", "Pd", "Pd", "Pd", "Pd", "Pd", "Pd", "Pd", "Pd", "Pd", "Pd", "Pd", "Pd", "Pd", "Pd", "Pd", "Pd", "Pd", "Pd", "Pd", "Pd", "Pd", "Pd", "Pd", "Pd", "Pd", "Pd", "Pd", "Pd", "Pd", "Pd", "Pd", "Pd", "Pd", "Pd", "Pd", "Pd", "Pd", "Pd", "Pd", "Pd", "Pd", "Pd", "Pd", "Pd", "Pd", "Pd"], "positions_angstrom": [[2.811, 3.188, 5.5], [-2.812, 9.327, 5.5], [-0.001, 3.188, 5.5], [-0.001, 9.327, 5.5], [2.811, 9.327, 5.5], [-2.812, 3.188, 5.5], [4.216, 4.258, 6.016], [-1.407, 10.397, 6.016], [1.405, 4.258, 6.016], [1.405, 10.397, 6.016], [-4.218, 4.258, 6.016], [-1.407, 4.258, 6.016], [-5.624, 7.451, 6.072], [-2.812, 7.451, 6.072], [-0.001, 1.312, 6.072], [-0.001, 7.451, 6.072], [2.811, 7.451, 6.072], [5.622, 7.451, 6.072], [2.811, 5.479, 6.495], [5.622, 5.479, 6.495], [-0.001, 5.479, 6.495], [-0.001, 11.619, 6.495], [-5.623, 5.479, 6.495], [-2.812, 5.479, 6.495], [4.217, 3.852, 7.828], [-1.406, 9.992, 7.828], [1.406, 3.852, 7.828], [1.406, 9.992, 7.828], [-4.217, 3.852, 7.828], [-1.406, 3.852, 7.828], [2.811, 5.004, 8.325], [5.623, 5.004, 8.325], [0.0, 5.004, 8.325], [0.0, 11.143, 8.325], [-5.623, 5.004, 8.325], [-2.811, 5.004, 8.325], [-4.217, 8.072, 8.358], [-1.405, 8.072, 8.358], [1.406, 1.933, 8.358], [1.406, 8.072, 8.358], [4.217, 8.072, 8.358], [-1.405, 1.933, 8.358], [-4.217, 6.148, 8.867], [-1.406, 6.148, 8.867], [-7.028, 6.148, 8.867], [1.406, 6.148, 8.867], [4.217, 6.148, 8.867], [7.028, 6.148, 8.867], [2.81, 4.495, 10.161], [5.627, 4.492, 10.156], [-0.002, 4.499, 10.163], [0.001, 10.631, 10.159], [-5.624, 4.495, 10.158], [-2.811, 4.501, 10.161], [4.223, 5.641, 10.686], [7.032, 5.634, 10.691], [1.403, 5.64, 10.701], [-7.032, 5.635, 10.695], [-4.219, 5.64, 10.698], [-1.405, 5.647, 10.705], [2.808, 2.568, 10.68], [-2.81, 8.707, 10.686], [0.001, 2.567, 10.675], [-0.002, 8.702, 10.681], [2.81, 8.704, 10.669], [-2.806, 2.569, 10.662], [-5.63, 6.781, 11.214], [-2.816, 6.786, 11.222], [0.001, 0.644, 11.208], [-0.0, 6.787, 11.22], [2.814, 6.783, 11.205], [5.634, 6.785, 11.187], [4.243, 5.147, 12.489], [7.026, 5.127, 12.508], [1.406, 5.133, 12.518], [-7.043, 5.121, 12.506], [-4.227, 5.139, 12.511], [-1.408, 5.162, 12.526], [-5.64, 6.287, 13.052], [-2.838, 6.306, 13.07], [-0.019, 0.132, 13.056], [0.017, 6.299, 13.099], [2.839, 6.272, 13.046], [5.63, 6.31, 13.044], [4.209, 3.216, 12.958], [-1.396, 9.324, 13.004], [1.405, 3.181, 12.978], [1.417, 9.312, 12.967], [-4.218, 3.18, 12.946], [-1.405, 3.216, 12.959], [-4.267, 7.448, 13.516], [-1.427, 7.409, 13.554], [1.388, 1.252, 13.52], [1.462, 7.413, 13.542], [4.235, 7.414, 13.504], [-1.399, 1.303, 13.509], [-0.114, 8.68, 15.509], [2.026, 10.117, 15.415], [-0.592, 11.312, 15.347], [-3.326, 12.334, 15.489], [2.394, 7.371, 15.555], [4.151, 11.597, 15.413], [1.555, 12.819, 15.496], [-1.245, 13.899, 15.554], [4.555, 8.929, 15.555], [6.283, 13.18, 15.545], [3.657, 14.319, 15.517], [0.832, 15.503, 15.532], [6.672, 10.436, 15.409], [-2.73, 9.752, 15.346], [2.971, 16.987, 15.212], [8.75, 11.968, 15.512], [0.846, 7.45, 17.765], [2.972, 8.977, 17.757], [0.383, 10.161, 17.725], [-2.228, 11.288, 17.695], [-4.92, 12.436, 17.713], [5.103, 10.501, 17.732], [2.494, 11.68, 17.688], [-0.124, 12.819, 17.741], [-2.811, 13.954, 17.773], [7.208, 12.016, 17.769], [4.622, 13.184, 17.736], [1.99, 14.369, 17.747], [-0.689, 15.49, 17.742], [6.693, 14.768, 17.739], [4.078, 15.926, 17.656], [1.452, 17.034, 17.731], [1.943, 6.318, 19.977], [4.051, 7.853, 19.977], [1.416, 9.004, 19.977], [-1.22, 10.155, 19.977], [-3.856, 11.306, 19.977], [6.16, 9.388, 19.977], [3.524, 10.539, 19.977], [0.888, 11.69, 19.977], [-1.747, 12.841, 19.977], [8.268, 10.923, 19.977], [5.632, 12.074, 19.977], [2.997, 13.225, 19.977], [0.361, 14.376, 19.977], [7.741, 13.609, 19.977], [5.105, 14.76, 19.977], [2.47, 15.911, 19.977], [-0.166, 8.876, 22.224], [1.943, 10.411, 22.224], [-0.693, 11.562, 22.224], [-3.329, 12.713, 22.224], [2.47, 7.725, 22.224], [4.051, 11.946, 22.224], [1.416, 13.097, 22.224], [-1.22, 14.248, 22.224], [4.578, 9.26, 22.224], [6.16, 13.481, 22.224], [3.524, 14.632, 22.224], [0.888, 15.783, 22.224], [6.687, 10.795, 22.224], [-2.802, 10.027, 22.224], [2.997, 17.318, 22.224], [8.795, 12.33, 22.224]]}, "run_times": ["search of a film's placings with PET-MAD (160 atoms): 83 s on 16 vCPUs (AMD EPYC).", "r²SCAN+rVV10 relaxation of a slab, 5 runs (64 to 160 atoms): 65 to 486 s each on 16 vCPUs (AMD EPYC, Intel Xeon)."]}